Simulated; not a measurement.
{"fragment": "CH3N(CH3)CH2C(CH3)O", "formula": "C5H11NO", "face": "NiSi₂(111)", "about": "Part of a network of reactions for the thermal atomic layer deposition of NiSi2 on itself. The slab was cut from the crystal at rev-vdW-DF2's lattice (a = 5.437 Å), and is 10.9 Å thick, with its lowest 50% of atoms held and Si outermost. In rev-vdW-DF2 it had the lowest surface energy of 18 endings of 9 low-index faces that aren't polar, each in its smallest cell, at chemical potentials midway between those of the film's equilibria with its two neighbouring solids. In rev-vdW-DF2's tests of this slab with Cl, CO and an adatom, a finer k-mesh than the energies' moved an energy of adsorption by up to 0.02 eV (2.5%), a wider cell (where the site was the same) by 0.009 eV (1.1%), and more held layers by 0.01 eV (1.2%), where the percentages are of those energies' mean size.", "method": "Plane-wave PAW DFT. rev-vdW-DF2 made the structures and vibrations, from starts that learned potentials proposed, and r²SCAN+rVV10, optB88-vdW and RPBE are single points on those structures. optB88-vdW is close kin to rev-vdW-DF2, so their agreement shows little, and RPBE has no dispersion, so it binds large fragments too weakly. A star marks what is adsorbed. Each fragment is alone in its cell on a clean face, where a film that grows is crowded and rough. Energies are electronic, with no zero-point energy unless they say so. The slab is Ni36Si72, with its lowest 54 atoms held, in a cell of 1.15 nm² by 27.5 Å, with a dipole correction. Its k-mesh is 2×2 shifted for structures and 3×3 shifted for energies, which are extrapolated from a Gaussian smearing of 0.2 eV. Each energy had a search for lower electronic states. rev-vdW-DF2's also tested for a magnet, and the other methods have spin only where it found one. Free molecules and solids were relaxed in rev-vdW-DF2 too, in cells and meshes of their own, and each method has one cutoff for them and the slab. Atoms count as bonded within 1.22 times the sum of their covalent radii plus 0.1 Å, and hollows of different stacking aren't told apart. Wavenumbers are with the slab held still, so by the reduced mass the stretch of a bond to one of its atoms is too low, by up to about half where that atom is much the lighter.", "search": "The learned potential PET-MAD relaxed 112 starts, which were made by docking it at random sites. It then tried 96 changes to the lowest. Another learned potential relaxed 144 more starts. DFT relaxed 4 of the proposed structures.", "known_errors": ["Against 9 binding energies of H, O and small molecules on Ru, Rh and Ir, derived from measurements, the mean absolute error was 0.33 eV (29% of the mean size) in rev-vdW-DF2, 0.49 (43%) in r²SCAN+rVV10, 0.33 (29%) in optB88-vdW and 0.29 (25%) in RPBE. In rev-vdW-DF2, all of them were too strong. RPBE's error is mostly that of NH₃ and two alkanes, which it binds too weakly or not at all. In rev-vdW-DF2, 7 differences between them of over 0.2 eV (0.61 on average) were 25% off, and 100% had the right sign. So rev-vdW-DF2 missed our pass mark (0.2 eV and 25%, with differences under 50% off and 85% right in sign). Trends between faces are barely tested. No measured case had a halogen, a precursor or a large ligand, or was on Mo or a compound.", "A random 75 early fragments were searched again, about three times as hard and from another seed. In rev-vdW-DF2 that found a state over 0.1 eV lower (3% of a mean formation energy) in 6 of them, by at most 0.8 eV. The larger ones among them had had about 50 to 65 starts on PET-MAD, where later ones have 112."], "first_starts_that_became_something_else_on_PET-MAD": {"CH3C(CH2)O* + N(CH3)2*": 3}, "adsorption_energy_eV": {"reaction": "CH3N(CH3)CH2C(CH3)O(g) → CH3N(CH3)CH2C(CH3)O*", "rev-vdW-DF2": -1.9, "r²SCAN+rVV10": -2.09, "optB88-vdW": -2.01, "RPBE": -0.32, "range": "1.77 eV, 112% of their mean size (0.19 eV without RPBE)", "signs": "agree"}, "formation_energy_eV": {"reaction": "5 CH4(g) + H2O(g) + NH3(g) → CH3N(CH3)CH2C(CH3)O* + 7 H2(g)", "rev-vdW-DF2": 3.52, "r²SCAN+rVV10": 4.01, "optB88-vdW": 3.34, "RPBE": 6.05, "range": "2.71 eV, 64% of their mean size (0.67 eV without RPBE)", "signs": "agree"}, "desorption": {"about": "Whole, by detailed balance with an ideal gas, assuming that every collision sticks with no barrier, on 15 sites a nm². It may react sooner. The adsorbate's atoms vibrate harmonically on a rigid slab, with imaginary modes and those under 50 cm⁻¹ raised to that, which understates the entropy of what is loosely bound.", "°C": [200, 300, 400], "rev-vdW-DF2_zero_point_change_on_adsorbing_eV": 0.09, "free_energy_of_adsorption_at_10_Pa_eV": {"rev-vdW-DF2": [-0.24, 0.1, 0.43], "r²SCAN+rVV10": [-0.43, -0.1, 0.23], "optB88-vdW": [-0.34, -0.01, 0.32]}, "log10_rate_constant_per_s": {"rev-vdW-DF2": [1.4, 4.7, 7.0], "r²SCAN+rVV10": [-0.7, 3.0, 5.6], "optB88-vdW": [0.3, 3.8, 6.2], "range": [2.1, 1.7, 1.4]}, "unbound_at_this_structure_or_too_weakly_bound_for_a_rate_in": ["RPBE"]}, "in_rev-vdW-DF2": {"bonded": "C to 1 Si; O to 1 Si; N to 1 Si", "bonds_to_the_slab_Å": {"C5–Si(s)": [2.06], "O6–Si(s)": [1.71], "N10–Si(s)": [2.07]}, "own_bonds_Å": {"C1–C5": 1.53, "C5–O6": 1.45, "C5–C7": 1.54, "C7–N10": 1.51, "N10–C11": 1.49, "N10–C15": 1.49}, "bader_charge_e": -1.33, "bader_charges_e": {"C1": 0.01, "C5": -0.01, "O6": -1.3, "C7": 0.27, "N10": -1.09, "C11": 0.26, "C15": 0.27}, "work_function_eV": {"clean": 4.74, "with_it": 3.66}, "largest_move_of_a_slab_atom_Å": 0.29, "wavenumbers_cm-1": "94 109 147 159 203 221 230 257 268 288 309 332 357 390 453 496 544 594 795 813 891 921 956 984 1008 1071 1077 1120 1134 1168 1205 1294 1343 1356 1382 1402 1411 1416 1425 1433 1438 1440 1455 2884 2914 2932 2936 2969 2981 2996 3003 3009 3042 3094", "poses_and_their_eV_above_it_on_the_structures_mesh": [["C to 1 Si; O to 1 Si; N to 1 Si", 0.0], ["C to 1 Si; O to 1 Si; N to 1 Si", 0.17], ["C to 1 Ni and 1 Si; O to 1 Si; N to 1 Si", 0.32], ["C to 1 Ni and 1 Si; O to 1 Si; N to 1 Si", 0.54]], "structure_Å": "C1 0.00 0.00 2.80; H2 -0.93 -0.37 2.33; H3 0.62 -0.87 3.07; H4 -0.27 0.56 3.71; C5 0.74 0.92 1.83; O6 -0.08 2.10 1.63; C7 2.07 1.31 2.50; H8 2.77 0.46 2.39; H9 1.89 1.46 3.58; N10 2.83 2.55 2.07; C11 4.22 2.40 2.60; H12 4.77 3.33 2.40; H13 4.72 1.57 2.09; H14 4.17 2.21 3.68; C15 2.24 3.77 2.68; H16 1.19 3.86 2.38; H17 2.31 3.69 3.77; H18 2.80 4.65 2.33; Si(s) 1.07 -0.18 0.12; Si(s) -0.64 2.71 0.13; Si(s) 3.02 2.84 0.03"}, "run_times": ["a search for a fragment's poses with the learned potential PET-MAD (126 atoms): 1,168 s on 16 vCPUs (Intel Xeon).", "relaxations with a learned potential, and not DFT (126 atoms): 27 s on one shared H100.", "rev-vdW-DF2 relaxation of a slab, 5 runs (108 to 126 atoms): 33 to 155 s each on 16 vCPUs (AMD EPYC, Intel Xeon).", "rev-vdW-DF2 single point on a slab, with a search for lower electronic states, 3 runs (108 to 126 atoms): 26 to 377 s each on 16 vCPUs (AMD EPYC).", "r²SCAN+rVV10 single point on a slab, with a search for lower electronic states, 2 runs (108 to 126 atoms): 128 to 428 s each on 16 vCPUs (AMD EPYC, Intel Xeon).", "optB88-vdW single point on a slab, with a search for lower electronic states, 2 runs (108 to 126 atoms): 47 to 166 s each on 16 vCPUs (AMD EPYC).", "RPBE single point on a slab, with a search for lower electronic states, 2 runs (108 to 126 atoms): 45 to 88 s each on 16 vCPUs (AMD EPYC, Intel Xeon).", "rev-vdW-DF2 force constants of an adsorbate by finite differences in the DFT code, 3 runs (126 atoms): 1,149 to 2,032 s each on 16 vCPUs (AMD EPYC, Intel Xeon)."]}